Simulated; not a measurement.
{"property": "hyperfine couplings of a paramagnetic defect, as ESR and ENDOR would see them", "host": "wurtzite ZnO", "formula": "ZnO", "defect": "a vacancy of O next to a vacancy of Zn", "symbol": "v_O–v_Zn", "charge": 2, "spin_S": "1", "method": "Every coupling is calculated by DFT, and not measured, in the plane-wave PAW program VASP 6.6.1 (a patched build), with the tensors as in Szász, Hornos, Marsman and Gali (Phys. Rev. B 88, 075202). Each is under its method's name: the screened hybrid HSE06; DD-PBE0, an unscreened hybrid with a share of 1/ε∞ = 0.229 of exact exchange (with ε∞ from r²SCAN in our DFT code); the meta-GGA r²SCAN; or the GGA PBEsol. With less exact exchange a trapped carrier tends to spread further. The cell has 140 sites, on r²SCAN's lattice from our DFT code, with the Γ point alone, a cutoff of 400 eV and the PAW files O and Zn_GW. The starting structure and the spin came from an earlier search over sites, shapes and spins, in r²SCAN and HSE06 in our DFT code. HSE06 relaxed it at that spin, aiming at forces under 0.05 eV/Å. Each method was then made self-consistent at that one structure and spin, from HSE06's orbitals. To show the one k-point's error, which is probably smaller in the hybrids, PBEsol was also run on a 2×2×2 Monkhorst–Pack mesh. The contact term includes VASP's perturbative term for the core's polarisation at O, which VASP finds with a GGA's potential in every method. It leaves out the frozen core's polarisation at Zn. No zero-field splitting is given, since this method can't give one for spins on heavier atoms or on separate anions. The calculation is scalar-relativistic, with no spin–orbit coupling, and so has no g shift and no orbital term. It has no vibrations either. Nuclear spins, moments and abundances are from EasySpin's table, after Stone (IAEA INDC(NDS)-0658 and 0650). For Zn the quadrupole moment is from Stone's later table (INDC(NDS)-0833).", "lab_check": "For nuclei other than transition-metal guests' own, the method passed its check against 73 measured couplings of 45 centres: HSE06's median error in a coupling's size was 7%, with 65 within 30%. DD-PBE0's was 7%, r²SCAN's 10% and PBEsol's 19%. HSE06's median error in 16 measured quadrupole couplings' sizes was 8%, and 58 of 71 centres had the point group of their source's model. Signs weren't checked, and many of the measured values were read from abstracts or from others' tables. Another 8 measured centres have no finished calculation.", "known_error": "In tests in HSE06 on a few centres, the largest coupling of the atom with the most spin changed by up to 7% in a cell twice as large (5 centres, in SiC, AlN, Si₃N₄ and HfO₂), by up to 3% with a higher cutoff and finer grids (9 centres), and by under 1% when relaxed further (10). In the first two of those tests, weaker couplings changed by up to 11% and 6%. All of those were at the Γ point. For five more centres in smaller cells of InGaZnO₄, In₂O₃ and ZnO, three of them at a mean-value point, the higher cutoff and finer grids changed none by over 4%. In narrower gaps the spin reaches further, and the errors are larger: for Se⁺ in Si, in PBEsol, 512 sites on a mesh changed the nearest Si's coupling by about 20%, and a weaker one by over a factor of two. Each PAW file was tested on a few small radicals or free ions, against all-electron X2C in PySCF in the same functional, with the coupling's operator by our own code. Each isotope below has VASP's error in a for the worst test with s-like spin, and for the worst with pure p or d spin, whose a comes from polarisation alone, where there was such a test. Those errors are percentages of the all-electron HSE06 value, and a positive one lies on the side away from zero. With p or d spin, much of r²SCAN's and PBEsol's difference from HSE06 in a is this error in the core's treatment, so b and the atoms' spins compare the functionals more fairly. The field gradients weren't tested in that way. Quadrupole couplings of B, Zn, Ga, Ge and In may be somewhat off. Searching 61 defects again, with three times the random moves, found a lower state at 7 of their 183 stable charges (4%).", "definitions": "Couplings are for H = S·A·I, with the state's whole spin S, and include the sign of the isotope's magnetic moment. The isotropic part a is the contact term. The axial part b is half of the dipolar principal value of largest size, so an axial tensor has a + 2b along its axis and a − b across it. At g = 2, 28.0 MHz splits a line by 1 mT. Vzz is the electric field gradient's principal value of largest size, and η is |Vxx − Vyy|/|Vzz|. In the methods other than HSE06, b and Vzz are from the principal values whose axes lie nearest to HSE06's. An atom's spin is the net spin, in electrons, of all the space that is nearer to it than to any other atom, so a vacancy's is shared among its neighbours. The parts by angular momentum are those within its PAW sphere, which misses much of a diffuse orbital and can take in some of a neighbour's. Places are in Å from the defect's middle. They and the axes are in the Cartesian frame of the primitive cell below. A small v is a vacancy.", "notes": ["In PBEsol on the mesh a level is partly filled, or a filled one lies above an empty one, so there the state isn't a gapped ground state at this spin."], "structure_in_HSE06": {"in_words": "A 4-fold site of Zn is empty. A 4-fold site of O is empty. The two empty sites are 1.97 Å apart.", "atoms_as_element_x_y_z_spin": ["O -0.81 0.48 2.27 0.07", "O -2.61 -0.58 -0.40 0.85", "O -0.81 2.56 -0.39 0.85", "Zn 0.80 -2.74 0.46 0.00", "Zn 2.77 0.68 0.46 0.00", "Zn 0.82 -0.48 -2.83 0.00"]}, "spin_on_all_atoms_by_element": {"HSE06": {"O": 1.96, "Zn": 0.04}, "DD-PBE0": {"O": 1.95, "Zn": 0.05}, "r²SCAN": {"O": 1.82, "Zn": 0.18}, "PBEsol": {"O": 1.71, "Zn": 0.29}, "PBEsol on the mesh": {"O": 1.73, "Zn": 0.27}}, "isotopes": {"¹⁷O": {"I": "5/2", "γ/2π_MHz/T": -5.774, "Q_barn": -0.0256, "natural_abundance_percent": 0.038, "tests_on_radicals": {"with s-like spin": {"all_electron_a_in_HSE06_MHz": -275, "VASP's_error_percent": {"HSE06": 3, "r²SCAN": 15, "PBEsol": 6}}, "with pure p spin": {"all_electron_a_in_HSE06_MHz": -58.8, "VASP's_error_percent": {"HSE06": 5, "r²SCAN": 69, "PBEsol": 19}}, "VASP's_error_in_b_in_HSE06_percent": 2}}, "⁶⁷Zn": {"I": "5/2", "γ/2π_MHz/T": 2.669, "Q_barn": 0.122, "natural_abundance_percent": 4.1, "tests_on_radicals": {"with s-like spin": {"all_electron_a_in_HSE06_MHz": 577, "VASP's_error_percent": {"HSE06": -2, "r²SCAN": -1, "PBEsol": 0}}, "VASP's_error_in_b_in_HSE06_percent": 3}}}, "about_the_shells": "No symmetry was imposed on the runs. The approximate point group has those of the crystal's operations that keep the nearby atoms within 0.07 Å (0.2 Å in a flexible network, if its bonds match), and the main spins and their couplings within 15%, in HSE06 or on a mesh if one was run. Spins and tensors are averaged over it, since the supercell and its k-point often have less symmetry than the defect. Where they split like nuclei by more than that, the group found is too low. A shell is the nuclei of one element that lie about as far from the defect's middle and whose principal values match within about 5% of the largest, by symmetry or by chance. Its values are their mean, and its place, neighbours and axis are those of one of them. Only the defect's own atoms, those with the most spin and the most strongly coupled are given, and none that lies nearly as close to the defect's image in the next cell. The values are for one frozen structure, whose spin can be gathered on fewer atoms than ESR finds. A real centre that hops or tunnels between like distortions shows their average, and one on another of the host's sites may differ.", "approximate_point_group": "Cs", "shells": [{"nucleus": "¹⁷O", "count": 2, "role": "the one with the most spin in HSE06", "place_Å": "-2.61 -0.58 -0.40", "neighbours": "3 Zn at 2.00 to 2.01 Å", "spin_on_each_atom": {"HSE06": 0.849, "DD-PBE0": 0.833, "r²SCAN": 0.568, "PBEsol": 0.416, "PBEsol on the mesh": 0.448}, "spin_in_its_sphere_in_HSE06": {"s": 0.013, "p": 0.674}, "isotropic_a_MHz": {"HSE06": -26.6, "DD-PBE0": -25.3, "r²SCAN": -34.6, "PBEsol": -8.48, "PBEsol on the mesh": -9.21}, "core's_part_of_a_in_HSE06_MHz": 53.6, "axial_b_MHz": {"HSE06": -62.0, "DD-PBE0": -61.1, "r²SCAN": -41.4, "PBEsol": -27.7, "PBEsol on the mesh": -30.4}, "principal_values_in_HSE06_MHz": [-151, 35.6, 35.3], "axis_of_b_in_HSE06": "0.81 0.46 0.37", "quadrupole_coupling_eQVzz/h_MHz": {"HSE06": -13.2, "DD-PBE0": -12.9, "r²SCAN": -6.88, "PBEsol": -2.86, "PBEsol on the mesh": -3.61}, "η_in_HSE06": 0.01}, {"nucleus": "¹⁷O", "count": 1, "place_Å": "-0.81 0.48 2.27", "from_the_nearest_atom_with_the_most_spin_Å": 3.38, "neighbours": "3 Zn at 1.90 to 1.91 Å", "spin_on_each_atom": {"HSE06": 0.067, "DD-PBE0": 0.076, "r²SCAN": 0.143, "PBEsol": 0.121, "PBEsol on the mesh": 0.144}, "spin_in_its_sphere_in_HSE06": {"s": 0.002, "p": 0.062}, "isotropic_a_MHz": {"HSE06": -6.79, "DD-PBE0": -7.06, "r²SCAN": -11.7, "PBEsol": -4.76, "PBEsol on the mesh": -6.05}, "core's_part_of_a_in_HSE06_MHz": 5.02, "axial_b_MHz": {"HSE06": -4.98, "DD-PBE0": -5.6, "r²SCAN": -9.63, "PBEsol": -7.02, "PBEsol on the mesh": -8.86}, "principal_values_in_HSE06_MHz": [-16.8, -2.73, -0.89], "axis_of_b_in_HSE06": "0.19 -0.11 0.98", "quadrupole_coupling_eQVzz/h_MHz": {"HSE06": 1.92, "DD-PBE0": 1.81, "r²SCAN": 1.43, "PBEsol": 2.05, "PBEsol on the mesh": 1.45}, "η_in_HSE06": 0.06}, {"nucleus": "⁶⁷Zn", "count": 2, "place_Å": "0.87 3.31 0.38", "from_the_nearest_atom_with_the_most_spin_Å": 2.0, "neighbours": "4 O at 1.93 to 2.00 Å", "spin_on_each_atom": {"HSE06": 0.006, "DD-PBE0": 0.007, "r²SCAN": 0.012, "PBEsol": 0.016, "PBEsol on the mesh": 0.017}, "spin_in_its_sphere_in_HSE06": {"s": -0.005, "p": -0.006, "d": 0.017}, "isotropic_a_MHz": {"HSE06": -9.79, "DD-PBE0": -9.83, "r²SCAN": -10.1, "PBEsol": -7.66, "PBEsol on the mesh": -7.8}, "axial_b_MHz": {"HSE06": -0.94, "DD-PBE0": -0.98, "r²SCAN": -1.08, "PBEsol": -0.99, "PBEsol on the mesh": -1.08}, "principal_values_in_HSE06_MHz": [-11.7, -9.18, -8.51], "axis_of_b_in_HSE06": "-0.53 0.30 0.79", "quadrupole_coupling_eQVzz/h_MHz": {"HSE06": 12.6, "DD-PBE0": 12.5, "r²SCAN": 9.52, "PBEsol": 8.21, "PBEsol on the mesh": 8.23}, "η_in_HSE06": 0.42}, {"nucleus": "⁶⁷Zn", "count": 2, "place_Å": "-4.11 0.52 0.36", "from_the_nearest_atom_with_the_most_spin_Å": 2.01, "neighbours": "4 O at 1.94 to 2.01 Å", "spin_on_each_atom": {"HSE06": 0.005, "DD-PBE0": 0.006, "r²SCAN": 0.013, "PBEsol": 0.018, "PBEsol on the mesh": 0.018}, "spin_in_its_sphere_in_HSE06": {"s": -0.005, "p": -0.006, "d": 0.017}, "isotropic_a_MHz": {"HSE06": -9.42, "DD-PBE0": -9.42, "r²SCAN": -10.2, "PBEsol": -7.89, "PBEsol on the mesh": -7.78}, "axial_b_MHz": {"HSE06": -0.93, "DD-PBE0": -0.97, "r²SCAN": -1.11, "PBEsol": -0.99, "PBEsol on the mesh": -0.97}, "principal_values_in_HSE06_MHz": [-11.3, -8.84, -8.14], "axis_of_b_in_HSE06": "0.02 -0.60 0.80", "quadrupole_coupling_eQVzz/h_MHz": {"HSE06": 14.0, "DD-PBE0": 13.9, "r²SCAN": 10.8, "PBEsol": 9.04, "PBEsol on the mesh": 9.39}, "η_in_HSE06": 0.32}, {"nucleus": "⁶⁷Zn", "count": 2, "place_Å": "-2.43 -0.47 -2.39", "from_the_nearest_atom_with_the_most_spin_Å": 2.01, "neighbours": "4 O at 1.94 to 2.01 Å", "spin_on_each_atom": {"HSE06": 0.009, "DD-PBE0": 0.01, "r²SCAN": 0.017, "PBEsol": 0.02, "PBEsol on the mesh": 0.021}, "spin_in_its_sphere_in_HSE06": {"s": -0.005, "p": -0.005, "d": 0.019}, "isotropic_a_MHz": {"HSE06": -9.78, "DD-PBE0": -9.85, "r²SCAN": -10.4, "PBEsol": -7.42, "PBEsol on the mesh": -7.75}, "axial_b_MHz": {"HSE06": 1.21, "DD-PBE0": 1.26, "r²SCAN": 1.38, "PBEsol": 1.1, "PBEsol on the mesh": 1.27}, "principal_values_in_HSE06_MHz": [-11.1, -10.9, -7.35], "axis_of_b_in_HSE06": "-0.54 -0.32 0.78", "quadrupole_coupling_eQVzz/h_MHz": {"HSE06": 13.7, "DD-PBE0": 13.6, "r²SCAN": 9.17, "PBEsol": 6.46, "PBEsol on the mesh": 7.31}, "η_in_HSE06": 0.37}, {"nucleus": "¹⁷O", "count": 2, "place_Å": "-5.65 -0.48 -0.30", "from_the_nearest_atom_with_the_most_spin_Å": 3.04, "neighbours": "4 Zn at 1.95 to 1.98 Å", "spin_on_each_atom": {"HSE06": 0.031, "DD-PBE0": 0.032, "r²SCAN": 0.045, "PBEsol": 0.046, "PBEsol on the mesh": 0.045}, "spin_in_its_sphere_in_HSE06": {"s": 0.001, "p": 0.029}, "isotropic_a_MHz": {"HSE06": -1.88, "DD-PBE0": -1.72, "r²SCAN": -2.57, "PBEsol": -0.76, "PBEsol on the mesh": -0.93}, "core's_part_of_a_in_HSE06_MHz": 2.4, "axial_b_MHz": {"HSE06": -2.9, "DD-PBE0": -3.02, "r²SCAN": -3.84, "PBEsol": -3.42, "PBEsol on the mesh": -3.38}, "principal_values_in_HSE06_MHz": [-7.68, 1.03, 1.01], "axis_of_b_in_HSE06": "0.98 0.16 0.08", "quadrupole_coupling_eQVzz/h_MHz": {"HSE06": -0.62, "DD-PBE0": -0.64, "r²SCAN": -0.7, "PBEsol": -0.56, "PBEsol on the mesh": -0.58}, "η_in_HSE06": 0.26}, {"nucleus": "¹⁷O", "count": 2, "place_Å": "-4.04 -3.26 -0.31", "from_the_nearest_atom_with_the_most_spin_Å": 3.04, "neighbours": "4 Zn at 1.95 to 1.98 Å", "spin_on_each_atom": {"HSE06": 0.03, "DD-PBE0": 0.032, "r²SCAN": 0.04, "PBEsol": 0.04, "PBEsol on the mesh": 0.042}, "spin_in_its_sphere_in_HSE06": {"s": 0.001, "p": 0.029}, "isotropic_a_MHz": {"HSE06": -1.85, "DD-PBE0": -1.72, "r²SCAN": -2.02, "PBEsol": -0.33, "PBEsol on the mesh": -0.7}, "core's_part_of_a_in_HSE06_MHz": 2.37, "axial_b_MHz": {"HSE06": -2.85, "DD-PBE0": -2.98, "r²SCAN": -3.32, "PBEsol": -2.77, "PBEsol on the mesh": -3.07}, "principal_values_in_HSE06_MHz": [-7.55, 1.02, 0.97], "axis_of_b_in_HSE06": "0.63 0.78 0.08", "quadrupole_coupling_eQVzz/h_MHz": {"HSE06": -0.65, "DD-PBE0": -0.68, "r²SCAN": -0.67, "PBEsol": -0.51, "PBEsol on the mesh": -0.55}, "η_in_HSE06": 0.18}, {"nucleus": "⁶⁷Zn", "count": 1, "place_Å": "0.75 -0.43 2.88", "from_the_nearest_atom_with_the_most_spin_Å": 4.69, "neighbours": "4 O at 1.90 to 2.00 Å", "spin_on_each_atom": {"HSE06": 0.001, "DD-PBE0": 0.002, "r²SCAN": 0.01, "PBEsol": 0.012, "PBEsol on the mesh": 0.012}, "spin_in_its_sphere_in_HSE06": {"s": -0.001, "d": 0.002}, "isotropic_a_MHz": {"HSE06": -1.94, "DD-PBE0": -2.12, "r²SCAN": -5.16, "PBEsol": -3.17, "PBEsol on the mesh": -3.14}, "axial_b_MHz": {"HSE06": 0.2, "DD-PBE0": 0.23, "r²SCAN": 0.75, "PBEsol": 0.82, "PBEsol on the mesh": 0.71}, "principal_values_in_HSE06_MHz": [-2.25, -2.01, -1.54], "axis_of_b_in_HSE06": "0.84 -0.49 0.24", "quadrupole_coupling_eQVzz/h_MHz": {"HSE06": -12.1, "DD-PBE0": -12.0, "r²SCAN": -9.79, "PBEsol": -9.82, "PBEsol on the mesh": -9.87}, "η_in_HSE06": 0.05}], "agreement_between_methods": {"about": "Each is against HSE06. The overlap is 1 − Σ|s − s′|/Σ(|s| + |s′|) over all atoms, and is 1 where their spins are the same. The counts and the mean are over the shells above that have a principal value of 5 MHz or more in HSE06, and the mean is of the changes' sizes, in the principal value whose axis lies nearest to that of HSE06's largest. DD-PBE0 has nearly HSE06's share of exact exchange in this host, so their agreement is little test.", "DD-PBE0": {"overlap_of_the_atoms'_spins": 0.98, "shells_with_the_same_sign_of_a": "7 of 7", "same_strongest_shell": true, "mean_change_in_the_largest_principal_value_percent": 2}, "r²SCAN": {"overlap_of_the_atoms'_spins": 0.72, "shells_with_the_same_sign_of_a": "7 of 7", "same_strongest_shell": true, "mean_change_in_the_largest_principal_value_percent": 25}, "PBEsol": {"overlap_of_the_atoms'_spins": 0.57, "shells_with_the_same_sign_of_a": "7 of 7", "same_strongest_shell": true, "mean_change_in_the_largest_principal_value_percent": 22}}, "host_crystal": {"space_group": "P6_3mc", "primitive_cell_Å": ["3.2354 0.0000 0.0000", "-1.6177 2.8020 0.0000", "0.0000 0.0000 5.2115"], "supercell_matrix": [[2, 4, -1], [1, -3, -1], [-4, -3, -1]], "nearest_image_Å": 12.4}, "run_times": ["a rough start in PBEsol or PBEsol+U, an HSE06 relaxation, and the couplings in HSE06 and then in the three other methods, and in PBEsol on a mesh, in VASP (138 atoms): 6,153 s on 32 vCPUs (AMD EPYC)."]}